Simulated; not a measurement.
{"formula": "KNbS4", "space_group": "C2/c", "property": "refractive index and optical absorption", "method": {"name": "r²SCAN+rVV10 by independent particles, moved to HSE06's gap, without excitons, local fields, phonons or spin–orbit coupling", "program": "dft", "known_error": "In our tests on 54 crystals with direct gaps over 1.2 eV, it missed the refractive index measured below the gap by 3% on average, while Abbe numbers were about a quarter too high, and absorption near the edge was often only half the measured."}, "notes": ["The onsets share the error of HSE06's gap. In our tests on 150 semiconductors to which it gave 1 to 4 eV, HSE06 missed the measured gap by 0.3 eV on average, and was up to about 1 eV too narrow in ionic ones.", "Coordinates of k are in the reciprocal axes of the conventional cell."], "caution": "The crystal's structure or ground state is in some doubt; see the notes after the results.", "structure": {"cell": {"a": 7.741, "b": 12.34, "c": 6.576, "beta": 93}, "sites": [["K", "4e", 0, 0.1337, 0.25], ["Nb", "4e", 0, 0.5604, 0.25], ["S", "8f", 0.1017, 0.2636, 0.6548], ["S", "8f", 0.2112, 0.5123, 0.5131]], "relaxed_in": "r²SCAN+rVV10", "starting_structure": "a calculated one from the Alexandria database"}, "values": {"refractive_index_at_long_wavelengths": 2.59, "electronic_permittivity": 6.71, "refractive_index_at_589_nm": 2.92, "refractive_index_at_589_nm_by_polarisation": {"at 19° from a": 2.58, "along b": 2.71, "at 16° from c": 3.4}, "birefringence_at_long_wavelengths": 0.348, "birefringence_at_589_nm": 0.827, "abbe_number": null, "onset_of_direct_absorption_at_1_per_μm_eV": 1.65, "onset_above_band_gap_eV": 0.17, "onset_of_direct_absorption_at_10_per_μm_eV": 1.94, "direct_absorption_at_589_nm_per_μm": 13, "efficiency_of_an_ideal_solar_cell_0.5_μm_thick_by_direct_absorption_percent": 25.9}, "ground_state": {"method": "r²SCAN+rVV10", "program": "dft", "energy_above_hull_meV_per_atom": 62, "magnetic_order": "none"}, "notes_on_the_results": {"notes": ["Every transition is moved up by 0.50 eV, which makes the least direct gap 1.62 eV, as in HSE06. The band gap in HSE06 is 1.49 eV, and without phonons nothing is absorbed between the two.", "The transition across r²SCAN+rVV10's least direct gap, at the zone-boundary point k = (0, 1, 0), is weak: its Kane energy 2|p|²/m is 0.34 eV, as a mean over polarisations. That is summed over the 2 transitions within about 0.03 eV of the lowest. The first transition at that point whose mean Kane energy is 1 eV or more lies 0.18 eV higher.", "Some polarisation reaches 1 per μm at 1.62 eV, and at 1.82 eV all of them do, a spread of 0.20 eV. The first polarisation lies along b and the last at 23° from a, 90° apart.", "Up to 9 eV, the mean ε₂, smoothed by 0.1 eV, has peaks of 6.8 at 2.8 eV, 4.4 at 4.2 eV, 6.7 at 6.5 eV and 5.0 at 8.0 eV.", "Light of 589 nm lies above the direct gap, so the index there is the real part of a complex one, which we haven't tested and which can change fast with the wavelength. The mean index doesn't rise from 656 nm to 486, where it is 3.20 and 3.02, so it has no Abbe number.", "Sunlight (AM1.5G) offers 29.5 mA/cm² above the band gap of 1.49 eV, of which a film 500 nm thick on a mirror, with no reflection at its front, absorbs 23.8 by direct transitions. With only the radiative loss of a perfect absorber with that gap, a film's efficiency would be 25.9%.", "The remaining notes are on the crystal's structure and ground state.", "At its size, the gap in r²SCAN+rVV10 is typically 20 to 40% too narrow, by our tests, and can be under half the real one."]}, "run_times": {"this_property": ["HSE06 single point with band energies (12 atoms, 60 k-points, bands at 5 k-points): 27 s on 16 vCPUs (AMD EPYC).", "r²SCAN+rVV10 single point with independent-particle optics (12 atoms, 64 k-points, 113 bands, k·p interpolation between the k-points): 47 s on 4 vCPUs (AMD EPYC).", "r²SCAN+rVV10 single point with independent-particle optics (12 atoms, 64 k-points, 1 k-point for the optics, 29 empty bands): 27 s on 4 vCPUs (AMD EPYC).", "Together these used 12 vCPU-minutes."]}}